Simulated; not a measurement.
{"formula": "Bi2MgTe4", "space_group": "R-3m", "property": "Seebeck coefficient against doping and temperature", "of": {"carriers": "holes"}, "method": {"name": "Boltzmann equation at a constant relaxation time, on r²SCAN's bands with spin–orbit coupling and without rVV10", "program": "The DFT code and BoltzTraP2 26.3.1", "known_error": "In our tests on 18 doped crystals with gaps under 1 eV in r²SCAN, it missed 76 measured coefficients by 24 μV/K in the median, and nine in ten by under 100. Our checks add no k-points between the lines that a note describes, so a value can occasionally be off by several times what they show, above all where many bands cross near an edge, as in a supercell."}, "notes": ["The undoped values hang on the gap, and the coefficient above all on the assumption that electrons and holes have the same relaxation time. At 300 K they hold only for a perfect crystal, since a real one's defects can outnumber so few carriers.", "Each mass is that of one parabolic band with as many holes and the same conductivity or Seebeck coefficient. Those are of the holes alone, and count the undoped crystal's own among them.", "The values without an axis are for grains of all orientations side by side.", "While one sign of carrier conducts, the coefficient depends on how the relaxation time changes with energy, and not on its length. The second set of values has scattering in proportion to the density of states, which in doped crystals missed measurements by more, nearly always falling short, and sometimes had the wrong sign.", "Doping only moves the Fermi level in the static crystal's bands, which is crude at 10²¹ per cm³. Phonon drag and polarons are left out, and whether the crystal can be so doped or so heated isn't calculated.", "The remaining notes are on the crystal's structure and ground state.", "The ground state's two gaps alone don't show whether spin–orbit coupling has inverted the bands.", "Without spin–orbit coupling, the gap in r²SCAN+rVV10 of a compound of Pb, Bi or Po can be far wider than the real one, as it is in PbTe and Bi₂Te₃.", "With spin–orbit coupling a gap in r²SCAN+rVV10 is usually too narrow, unless the bands are inverted, so it needn't be nearer the real one than the gap without."], "caution": "Some of these results are doubtful; see the notes after them.", "values": {"net_doping_per_cm3": [1e+18, 1e+19, 1e+20, 1e+21], "seebeck_coefficient_microvolt_per_K": {"300 K": [370, 204, 93, 80], "600 K": [-24, 263, 172, 123], "900 K": [-41, 67, 241, 153]}, "seebeck_coefficient_with_scattering_by_density_of_states_microvolt_per_K": {"300 K": [266, 104, 27, -1], "600 K": [-123, 111, 77, 11], "900 K": [-111, -71, 91, 34]}, "seebeck_coefficient_by_axis_microvolt_per_K": {"a": {"300 K": [373, 211, 105, 68], "600 K": [-54, 261, 176, 106], "900 K": [-65, 40, 232, 137]}, "c": {"300 K": [358, 178, 23, 134], "600 K": [286, 273, 142, 190], "900 K": [286, 329, 302, 213]}}, "conductivity_over_relaxation_time_1e18_per_ohm_m_s": {"300 K": [0.058, 0.51, 3.5, 24], "600 K": [0.23, 0.42, 3.1, 25], "900 K": [0.94, 0.93, 2.9, 25]}, "conductivity_over_relaxation_time_by_axis_1e18_per_ohm_m_s": {"a": {"300 K": [0.067, 0.59, 4.5, 29], "600 K": [0.32, 0.54, 4.1, 30], "900 K": [1.3, 1.3, 3.8, 29]}, "c": {"300 K": [0.039, 0.34, 1.5, 13], "600 K": [0.061, 0.19, 1.1, 15], "900 K": [0.2, 0.26, 1.2, 16]}}, "undoped_seebeck_coefficient_microvolt_per_K": {"300 K": -184, "600 K": -94, "900 K": -52}, "undoped_seebeck_coefficient_with_scattering_by_density_of_states_microvolt_per_K": {"300 K": -262, "600 K": -154, "900 K": -114}, "undoped_seebeck_coefficient_by_axis_microvolt_per_K": {"a": {"300 K": -238, "600 K": -121, "900 K": -76}, "c": {"300 K": 296, "600 K": 258, "900 K": 279}}, "undoped_conductivity_over_relaxation_time_1e18_per_ohm_m_s": {"300 K": 0.0096, "600 K": 0.25, "900 K": 0.95}, "undoped_conductivity_over_relaxation_time_by_axis_1e18_per_ohm_m_s": {"a": {"300 K": 0.013, "600 K": 0.34, "900 K": 1.3}, "c": {"300 K": 0.0029, "600 K": 0.053, "900 K": 0.19}}, "undoped_carriers_of_each_sign_per_cm3": {"300 K": 5.3e+16, "600 K": 2.2e+18, "900 K": 1.1e+19}, "fermi_level_below_the_valence_band_top_eV": {"300 K": [-0.04, 0.02, 0.13, 0.37], "600 K": [-0.12, -0.05, 0.1, 0.35], "900 K": [-0.14, -0.11, 0.05, 0.32]}, "conductivity_mass_in_electron_masses": {"300 K": [0.49, 0.55, 0.8, 1.2], "600 K": [0.74, 0.76, 0.9, 1.1], "900 K": [0.91, 0.92, 0.99, 1.1]}, "seebeck_mass_in_electron_masses": {"300 K": [0.4, 0.46, 0.72, 2.8], "600 K": [0.64, 0.66, 0.81, 2.3], "900 K": [0.97, 0.98, 1.1, 2.1]}, "highest_power_factor_over_relaxation_time_1e10_W_per_m_K2_s": {"300 K": 15, "600 K": 37, "900 K": 58}, "doping_at_that_power_factor_per_cm3": {"300 K": 1e+21, "600 K": 1e+21, "900 K": 1e+21}, "seebeck_coefficient_at_that_power_factor_microvolt_per_K": {"300 K": 80, "600 K": 123, "900 K": 153}, "with_a_coefficient_of_at_least_100_microvolt_per_K": {"highest_power_factor_over_relaxation_time_1e10_W_per_m_K2_s": {"300 K": 3.1}, "doping_at_that_power_factor_per_cm3": {"300 K": 8e+19}, "seebeck_coefficient_at_that_power_factor_microvolt_per_K": {"300 K": 101}}, "gap_of_these_bands_eV": 0.23}, "structure": {"cell": {"a": 4.337, "c": 42.497}, "sites": [["Bi", "6c", 0, 0, 0.2455], ["Mg", "3a", 0, 0, 0], ["Te", "6c", 0, 0, 0.1282], ["Te", "6c", 0, 0, 0.3714]], "relaxed_in": "r²SCAN+rVV10", "starting_structure": "a calculated one from the Alexandria database"}, "ground_state": {"method": "r²SCAN+rVV10", "program": "dft", "energy_above_hull_meV_per_atom": 12, "magnetic_order": "none"}, "notes_on_the_results": {"notes": ["The undoped crystal's own electrons and holes change the coefficient by 10 μV/K or more up to 10¹⁹ per cm³ at 600 K and up to 10²⁰ at 900 K, and the second set's often at heavier doping and lower temperature too. Those values, of which some even have their sign reversed, hang on the gap, and on giving electrons and holes the same relaxation time. r²SCAN usually makes a gap too narrow. HSE06 gives these bands a gap of 0.32 eV.", "The bands have a gap of 0.23 eV, against a gap of 1.04 eV without spin–orbit coupling.", "The sums count the calculated bands' states within 1.2 eV of the band edges, with BoltzTraP2's limit on the Fermi function's argument (fd._FD_XMAX) set to 60. For the second set, our script finds the mean squared velocity at each energy in bins of 0.005 meV, on up to eight randomly shifted k-meshes.", "BoltzTraP2 interpolated the bands from 811 k-points that symmetry leaves distinct, and misses further points near the edges by about 1 meV. The crystal's lattice planes lie up to 14.2 Å apart, so each k-point near a band edge was put on a line of 16 across the zone, at right angles to those planes. As a check, the sums were repeated with lines of half as many, and with a Fourier series that is smoother from one line to the next, and on a coarser mesh of the interpolated bands, each time with other random shifts. That changes the given tables of Seebeck coefficients and conductivities by 4% or less, with a coefficient's size taken as at least 86 μV/K and at most 500.", "The highest power factor is sought among the dopings of 10¹⁷ to 10²¹ per cm³ that give the coefficient the carriers' own sign, and leave the Fermi level within 0.5 eV of the gap. At 300, 600 and 900 K it is still rising at one of those limits. At 300 K its coefficient is under 100 μV/K in size, so the carriers' own conduction of heat would leave a poor thermoelectric."]}, "run_times": {"this_property": ["r²SCAN single point, 2 runs (7 atoms): 7 s (49 k-points) and 12 s (196 k-points) on 4 vCPUs (AMD EPYC).", "r²SCAN single point with band energies, 3 runs (7 atoms, 49 k-points): from 8 s (bands at 12 k-points) to 16 s (bands at 43 k-points) on 4 vCPUs (AMD EPYC), summing to 39 s.", "r²SCAN+SOC single point with band energies, 3 runs (7 atoms, 49 k-points): from 12 s (bands at 24 k-points) to 19 s (bands at 66 k-points) on 16 vCPUs (Intel Xeon), summing to 44 s.", "r²SCAN+SOC single point with band energies (7 atoms, 49 k-points, bands at 12 k-points): 27 s on 4 vCPUs (Intel Xeon).", "r²SCAN+SOC single point with band energies, 3 runs (7 atoms, 49 k-points): from 2.2 min (bands at 240 k-points) to 7.6 min (bands at 239 k-points) on 4 vCPUs (Intel Xeon), summing to 16 min.", "BoltzTraP2, band interpolation and Boltzmann transport, 4 runs (7 atoms, 8 bands): from 19 s to 44 s (both of those: 811 irreducible k-points) on 4 vCPUs (AMD EPYC), summing to 1.8 min.", "Together these used 88 vCPU-minutes."]}}